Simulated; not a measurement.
{"formula": "BaAl2Te4", "space_group": "P4/nbm", "property": "Seebeck coefficient against doping and temperature", "of": {"carriers": "electrons"}, "method": {"name": "Boltzmann equation at a constant relaxation time, on HSE06's bands with spin–orbit coupling, as our own script fitted them to its levels and r²SCAN's", "program": "The DFT code and BoltzTraP2 26.3.1", "known_error": "In our only tests with gaps over 1 eV in r²SCAN, on three oxides and TiCoSb, whose gaps reach 2.2 eV, it fell short of all 14 measured coefficients, typically by a third. Our checks add no k-points between the lines that a note describes, so a value can occasionally be off by several times what they show, above all where many bands cross near an edge, as in a supercell."}, "notes": ["Each mass is that of one parabolic band with as many electrons and the same conductivity or Seebeck coefficient.", "The values without an axis are for grains of all orientations side by side.", "While one sign of carrier conducts, the coefficient depends on how the relaxation time changes with energy, and not on its length. The second set of values has scattering in proportion to the density of states, which in doped crystals missed measurements by more, nearly always falling short, and sometimes had the wrong sign.", "Doping only moves the Fermi level in the static crystal's bands, which is crude at 10²¹ per cm³. Phonon drag and polarons are left out, and whether the crystal can be so doped or so heated isn't calculated.", "The remaining notes are on the crystal's structure and ground state.", "The gap in r²SCAN+rVV10 is typically 20 to 30% too narrow, by our tests.", "With spin–orbit coupling a gap in r²SCAN+rVV10 is usually too narrow, so it needn't be nearer the real one than the gap without."], "caution": "Some of these results are doubtful; see the notes after them.", "structure": {"origin_choice": 2, "cell": {"a": 8.551, "c": 6.709}, "sites": [["Ba", "2a", 0.25, 0.25, 0], ["Al", "2c", 0.75, 0.25, 0], ["Al", "2d", 0.75, 0.25, 0.5], ["Te", "8m", 0.0821, 0.9179, 0.2513]], "relaxed_in": "r²SCAN+rVV10", "starting_structure": "a measured one from the Crystallography Open Database"}, "values": {"net_doping_per_cm3": [1e+18, 1e+19, 1e+20, 1e+21], "seebeck_coefficient_microvolt_per_K": {"300 K": [-340, -158, -58, null], "600 K": [-440, -250, -110, null], "900 K": [-510, -317, -154, null]}, "seebeck_coefficient_with_scattering_by_density_of_states_microvolt_per_K": {"300 K": [-293, -117, -6, null], "600 K": [-377, -186, -39, null], "900 K": [-430, -236, -72, null]}, "seebeck_coefficient_by_axis_microvolt_per_K": {"a": {"300 K": [-340, -158, -56, null], "600 K": [-439, -248, -107, null], "900 K": [-507, -313, -150, null]}, "c": {"300 K": [-341, -158, -61, null], "600 K": [-443, -253, -116, null], "900 K": [-516, -322, -160, null]}}, "conductivity_over_relaxation_time_1e18_per_ohm_m_s": {"300 K": [0.091, 0.89, 7.8, null], "600 K": [0.086, 0.84, 7.6, null], "900 K": [0.079, 0.79, 7.2, null]}, "conductivity_over_relaxation_time_by_axis_1e18_per_ohm_m_s": {"a": {"300 K": [0.086, 0.84, 7.3, null], "600 K": [0.081, 0.8, 7.0, null], "900 K": [0.074, 0.73, 6.6, null]}, "c": {"300 K": [0.1, 0.98, 8.8, null], "600 K": [0.095, 0.94, 8.8, null], "900 K": [0.09, 0.9, 8.4, null]}}, "undoped_seebeck_coefficient_microvolt_per_K": {"900 K": -576}, "undoped_seebeck_coefficient_with_scattering_by_density_of_states_microvolt_per_K": {"900 K": -1057}, "undoped_seebeck_coefficient_by_axis_microvolt_per_K": {"a": {"900 K": -634}, "c": {"900 K": -487}}, "undoped_conductivity_over_relaxation_time_1e18_per_ohm_m_s": {"900 K": 1.8e-05}, "undoped_conductivity_over_relaxation_time_by_axis_1e18_per_ohm_m_s": {"a": {"900 K": 1.6e-05}, "c": {"900 K": 2.1e-05}}, "undoped_carriers_of_each_sign_per_cm3": {"900 K": 170000000000000.0}, "fermi_level_above_the_conduction_band_bottom_eV": {"300 K": [-0.04, 0.04, 0.23, null], "600 K": [-0.13, 0.0, 0.21, null], "900 K": [-0.25, -0.07, 0.17, null]}, "conductivity_mass_in_electron_masses": {"300 K": [0.31, 0.32, 0.36, null], "600 K": [0.33, 0.33, 0.37, null], "900 K": [0.35, 0.36, 0.39, null]}, "seebeck_mass_in_electron_masses": {"300 K": [0.3, 0.31, 0.42, null], "600 K": [0.33, 0.34, 0.44, null], "900 K": [0.38, 0.39, 0.45, null]}, "highest_power_factor_over_relaxation_time_1e10_W_per_m_K2_s": {"300 K": 3.1, "600 K": 10, "900 K": 18}, "doping_at_that_power_factor_per_cm3": {"300 K": 2e+20, "600 K": 2e+20, "900 K": 2e+20}, "seebeck_coefficient_at_that_power_factor_microvolt_per_K": {"300 K": -46, "600 K": -86, "900 K": -121}, "with_a_coefficient_of_at_least_100_microvolt_per_K": {"highest_power_factor_over_relaxation_time_1e10_W_per_m_K2_s": {"300 K": 2.3, "600 K": 9.8}, "doping_at_that_power_factor_per_cm3": {"300 K": 2e+19, "600 K": 1e+20}, "seebeck_coefficient_at_that_power_factor_microvolt_per_K": {"300 K": -128, "600 K": -100}}, "gap_of_these_bands_eV": 2.0}, "ground_state": {"method": "r²SCAN+rVV10", "program": "dft", "energy_above_hull_meV_per_atom": 0, "magnetic_order": "none"}, "notes_on_the_results": {"notes": ["The bands are r²SCAN's, corrected by a fit to HSE06's own levels at 35 k-points. Near the edges the fit misses a point that is left out of it by about 4 meV, on average.", "The bands have a gap of 2.00 eV, against a gap of 1.73 eV in r²SCAN with spin–orbit coupling.", "Within 0.3 eV of their bottom, the conduction bands have minima at Γ (one valley) and at Z (one valley, 0.21 eV higher). Valleys with a barrier of under 15 meV between them count as one. Where two bands cross, the interpolation can make the crossing look like a valley.", "The sums count the calculated bands' states within 1.2 eV of the band edges, with BoltzTraP2's limit on the Fermi function's argument (fd._FD_XMAX) set to 60. For the second set, our script finds the mean squared velocity at each energy in bins of 0.005 meV, on up to eight randomly shifted k-meshes.", "BoltzTraP2 interpolated the bands from 276 k-points that symmetry leaves distinct, and misses further points near the edges by about 1 meV. The crystal's lattice planes lie up to 8.6 Å apart, so each k-point near a band edge was put on a line of 12 across the zone, at right angles to those planes. As a check, the sums were repeated with lines of half as many, with other random shifts. That changes the given tables of Seebeck coefficients and conductivities by 1% or less, with a coefficient's size taken as at least 86 μV/K and at most 500.", "The undoped values hang on the gap, and the coefficient above all on the assumption that electrons and holes have the same relaxation time. At 900 K they hold only for a perfect crystal, since a real one's defects can outnumber so few carriers. At 300 and 600 K so few carriers cross the gap that they aren't given.", "A null Seebeck coefficient at one doping is where the Fermi level would lie over 0.5 eV beyond the gap, which wasn't calculated.", "The highest power factor is sought among the dopings of 10¹⁷ to 10²¹ per cm³ that give the coefficient the carriers' own sign, and leave the Fermi level within 0.5 eV of the gap. At 300 and 600 K its coefficient is under 100 μV/K in size, so the carriers' own conduction of heat would leave a poor thermoelectric."]}, "run_times": {"this_property": ["r²SCAN single point, 2 runs (14 atoms): 11 s (24 k-points) and 13 s (72 k-points) on 4 vCPUs (AMD EPYC).", "r²SCAN single point with band energies (14 atoms, 24 k-points, bands at 34 k-points): 9 s on 16 vCPUs (AMD EPYC).", "r²SCAN single point with band energies (14 atoms, 24 k-points, bands at 11 k-points): 12 s on 4 vCPUs (AMD EPYC).", "r²SCAN+SOC single point with band energies, 8 runs (14 atoms, 24 k-points): from 14 s (bands at 5 k-points) to 77 s (bands at 32 k-points) on 16 vCPUs, summing to 6.0 min.", "Gaussian-process model of a hybrid's correction to the bands, 3 runs: 1 s each on 4 vCPUs (AMD EPYC), summing to 3 s.", "HSE06+SOC single point with band energies, 2 runs (14 atoms, 8 k-points, light settings): 2.5 min (bands at 12 k-points) and 4.2 min (bands at 18 k-points) on 32 vCPUs (AMD EPYC).", "BoltzTraP2, band interpolation and Boltzmann transport, 2 runs (14 atoms, 11 bands): 14 s (179 irreducible k-points) and 16 s (276 irreducible k-points) on 4 vCPUs (AMD EPYC).", "BoltzTraP2, band interpolation and search for valleys (14 atoms, 11 bands, 72 irreducible k-points): 5 s on 4 vCPUs (AMD EPYC).", "Together these used 5.3 vCPU-hours."]}}